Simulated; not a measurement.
{"formula": "Sc2Ga", "space_group": "P6_3/mmc", "property": "a calculation that gave no result", "of": {"calculation": "magnetocrystalline anisotropy", "settings": {"functional": "r2SCAN", "self-consistent": false}}, "method": {"name": "magnetocrystalline anisotropy, for the crystal as relaxed in r²SCAN", "program": "dft"}, "caution": "The crystal's structure or ground state is in some doubt; see the notes after the results.", "structure": {"cell": {"a": 4.799, "c": 6.116}, "sites": [["Sc", "2a", 0, 0, 0], ["Sc", "2c", "1/3", "2/3", 0.25], ["Ga", "2d", "1/3", "2/3", 0.75]], "relaxed_in": "r²SCAN", "starting_structure": "a calculated one from the Open Quantum Materials Database"}, "ground_state": {"method": "r²SCAN", "program": "dft", "energy_above_hull_meV_per_atom": 0, "magnetic_order": "ferromagnetic", "kind_of_order_is_decided_in_this_method": false}, "notes_on_the_results": {"notes": ["The anisotropy is not settled, since the spins' response to spin–orbit coupling could not be solved.", "The remaining notes are on the crystal's structure and ground state.", "The crystal's relaxation began in space group Pnma with 12 atoms in the primitive cell, and ended within 0.03 Å of the higher symmetry of space group P6_3/mmc.", "The magnetic order is undecided, since the lowest states are too close to rank with confidence. DFT often gives a metal weak moments that the real one lacks, so this one's may not be real."]}, "run_times": {"this_calculation": ["r²SCAN single point with force-theorem magnetic anisotropy, stopped by an error (12 atoms, 192 k-points, spin-polarised): 40 s on 16 vCPUs (AMD EPYC)."]}}